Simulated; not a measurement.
{"formula": "La2CuZn3Ge4", "space_group": "P-4m2", "property": "orbital make-up of the electronic states", "method": {"name": "r²SCAN, with Löwdin's projections of the states", "program": "our DFT code", "known_error": "In our tests on 61 crystals, our DFT code and VASP agreed within 0.05 eV on a centre and 1 point on a share nine times in ten, but another choice of orbitals often changes a share by 10 to 60% of itself, and typically moves a centre by 0.1 eV, or by 0.3 for an early metal's d and 0.7 for a metal's p."}, "notes": ["Our DFT code projects the states on free atoms' orbitals, made orthogonal by Löwdin's method, and our own script averages over energy, so counts and shares are approximate.", "A shell's centre is the mean energy of the middle 80% of its filled states, over all its element's atoms, and its marks are the means around their 10% and 90% points. Its count includes its share of the bonds, so a formally empty shell has one too.", "In our tests against measurement (in arXiv:1505.05245 and arXiv:2007.11150), r²SCAN put the d states of Zn and Cd 1.6 to 3.2 eV too high.", "Energies are from the Fermi level, and states are counted down to −12 eV, or −17 for La 5d, Zn 3d, Ge 4s and Ge 4p. A shell may have gaps between its marks, so its centre is a mean and needn't be a level. Weight in a distant band can pull a mark far out, and the centre too.", "Densities of states are of both spins, and are converged to about 5%, except beside narrow peaks and in dips. Those at the Fermi level are averaged over about 0.1 eV, so beside a steep edge they take in its tail.", "The rest of the states lies in shells that aren't named, such as most elements' outer s, or in no orbital, as between the atoms. Most metals' empty p shells aren't projected on, so their neighbours' counts and shares take in part of that weight.", "The d shell of La is wide enough to take in part of the neighbours' states, so its weight in the filled states and at the Fermi level can be too high.", "The f shell of La is empty in the free atom, so its count is mixed in from other states, and its weight in the filled states and at the Fermi level depends much on the projection."], "structure": {"cell": {"a": 4.368, "c": 10.142}, "sites": [["La", "2g", 0, 0.5, 0.246], ["Cu", "1a", 0, 0, 0], ["Zn", "1b", 0.5, 0.5, 0], ["Zn", "2g", 0, 0.5, 0.63], ["Ge", "1c", 0.5, 0.5, 0.5], ["Ge", "1d", 0, 0, 0.5], ["Ge", "2g", 0, 0.5, 0.8703]], "relaxed_in": "r²SCAN", "starting_structure": "a calculated one from the Alexandria database"}, "values": {"filled_shells": {"La 5d": {"electrons_per_atom": 2.3, "centre_eV": -3.21, "lower_mark_eV": -8.8, "upper_mark_eV": -0.9}, "La 4f": {"electrons_per_atom": 0.2, "centre_eV": -1.8, "lower_mark_eV": -5.5, "upper_mark_eV": -0.3}, "Cu 3d": {"electrons_per_atom": 9.7, "centre_eV": -3.41, "lower_mark_eV": -4.1, "upper_mark_eV": -2.4}, "Zn 3d": {"electrons_per_atom": 9.9, "centre_eV": -8.16, "lower_mark_eV": -8.5, "upper_mark_eV": -7.8}, "Ge 4s": {"electrons_per_atom": 1.5, "centre_eV": -8.95, "lower_mark_eV": -11.1, "upper_mark_eV": -3.6}, "Ge 4p": {"electrons_per_atom": 3.3, "centre_eV": -3.33, "lower_mark_eV": -7.1, "upper_mark_eV": -1.1}}, "states_at_the_fermi_level_per_eV_per_atom": 0.21, "mean_states_per_eV_per_atom_in_ranges_from_the_fermi_level": {"−1.5 to 0 eV": 0.28, "−0.3 to 0 eV": 0.18, "0 to 0.3 eV": 0.19, "0 to 1.5 eV": 0.58}, "shares_at_the_fermi_level_percent": {"Ge 4p": 42, "La 5d": 22, "La 4f": 11, "Ge 4s": 5, "Cu 3d": 3, "Zn 3d": 1, "the rest": 15}, "states_at_the_fermi_level_per_eV_per_atom_of_its_element": {"La 5d": 0.24, "La 4f": 0.12, "Cu 3d": 0.064, "Zn 3d": 0.009, "Ge 4s": 0.028, "Ge 4p": 0.22}}, "ground_state": {"method": "r²SCAN", "program": "our DFT code", "energy_above_hull_meV_per_atom": 22, "magnetic_order": "none"}, "notes_on_the_results": {"notes": ["Within 1.5 eV of the Fermi level the density of states, per eV and atom and averaged over about 0.1 eV, is highest (1.43) at the upper end of that range. Within 1.5 eV of the Fermi level it is lowest (0.16) at +0.20 eV."]}, "run_times": {"this_property": ["Our DFT code, r²SCAN single point with density of states (10 atoms, 256 k-points, 1,575-point k-mesh for the density of states): 55 s on 16 vCPUs (Intel Xeon)."]}}